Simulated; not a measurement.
{"formula": "AgCuHgSnSe4", "space_group": "I-4", "property": "band gap", "method": {"name": "HSE06, without phonons or spin–orbit coupling, but for the values that name the coupling", "program": "dft", "known_error": "In our tests on 80 compounds of Cu or Ag, HSE06 missed the measured gap by 0.35 eV on average, and was usually too narrow."}, "notes": ["The change that spin–orbit coupling makes to the gap is from HSE06 made self-consistent with it.", "The remaining notes are on the crystal's structure and ground state.", "r²SCAN+rVV10 puts Cu's and Ag's filled d levels too high, so such a compound's gap is typically 0.6 to 1.1 eV too narrow, and can close."], "caution": "Some of these results are doubtful; see the notes after them.", "structure": {"cell": {"a": 5.82, "c": 12.243}, "sites": [["Ag", "2a", 0, 0, 0], ["Cu", "2c", 0, 0.5, 0.25], ["Hg", "2b", 0, 0, 0.5], ["Sn", "2d", 0, 0.5, 0.75], ["Se", "8g", 0.2334, 0.2587, 0.1349]], "relaxed_in": "r²SCAN+rVV10", "starting_structure": "a calculated one from the Open Quantum Materials Database"}, "values": {"band_gap_eV": 0.27, "gap_type": "direct", "valence_top_at": "Γ", "conduction_bottom_at": "Γ", "least_direct_gap_eV": 0.27, "band_gap_with_spin_orbit_eV": 0.18, "least_direct_gap_with_spin_orbit_eV": 0.18}, "ground_state": {"method": "r²SCAN+rVV10", "program": "dft", "energy_above_hull_meV_per_atom": 23, "band_gap_eV": 0.0, "band_gap_with_spin_orbit_eV": 0.0, "magnetic_order": "none"}, "notes_on_the_results": {"notes": ["In so narrow a gap the coupling may have inverted the bands, which this calculation doesn't check."]}, "run_times": {"this_property": ["HSE06 single point with band energies, 3 runs (8 atoms, 75 k-points): from 45 s (bands at 2 k-points) to 76 s (bands at 3 k-points) on 16 vCPUs, summing to 3.1 min.", "HSE06 single point (8 atoms, 75 k-points): 31 s on 16 vCPUs (AMD EPYC).", "HSE06+SOC single point with band energies, 3 runs (8 atoms, 75 k-points): from 5.1 min to 5.8 min (both of those: bands at 3 k-points) on 32 vCPUs (Intel Xeon), summing to 16 min.", "Together these used 9.5 vCPU-hours."]}}